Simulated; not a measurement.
{"formula": "Ni5HfO4(BO3)2", "space_group": "Pnma", "property": "band gap", "method": {"name": "HSE06, without phonons or spin–orbit coupling, but for the values that name the coupling", "program": "dft", "known_error": "In our tests on 44 magnetic insulators of 3d metals, HSE06 missed the measured gap, mostly an edge of absorption, by 0.7 eV on average, and was usually too wide."}, "notes": ["Whether the gap is direct is left open, since the calculated cell is nearly 2 copies of a smaller one, whose bands it folds together.", "Excitations within a partly filled d shell can absorb light far below this gap.", "That is with the moments along c, and is only an estimate, since a magnet's band edges may be other states in the two methods.", "The remaining notes are on the crystal's structure and ground state.", "r²SCAN+U can choose the wrong magnetic order, or give one to a crystal that really has none."], "structure": {"cell": {"a": 9.326, "b": 6.115, "c": 12.332}, "sites": [["Ni", "4a", 0, 0, 0], ["Ni", "4c", 0.0068, 0.25, 0.4977], ["Ni", "4c", 0.2619, 0.25, 0.386], ["Ni", "8d", 0.0009, 0.5056, 0.7169], ["Hf", "4c", 0.2397, 0.25, 0.8833], ["B", "4c", 0.2274, 0.25, 0.1439], ["B", "4c", 0.2772, 0.25, 0.6352], ["O", "4c", 0.1298, 0.25, 0.6401], ["O", "4c", 0.1517, 0.25, 0.2392], ["O", "4c", 0.1533, 0.25, 0.0451], ["O", "4c", 0.3521, 0.25, 0.7335], ["O", "4c", 0.3534, 0.25, 0.5399], ["O", "4c", 0.3752, 0.25, 0.1428], ["O", "8d", 0.1019, 0.4984, 0.8559], ["O", "8d", 0.1116, 0.5054, 0.4239]], "relaxed_in": "r²SCAN+U (U = 2.4 eV on Ni)", "starting_structure": "a measured one from the Crystallography Open Database"}, "values": {"band_gap_eV": 4.55, "gap_type": null, "least_direct_gap_eV": null, "band_gap_with_spin_orbit_eV": 4.54, "sizes_of_the_largest_moments_within_atomic_spheres_μB": {"Ni": 1.71, "O": 0.11}}, "ground_state": {"method": "r²SCAN+U", "program": "dft", "energy_above_hull_meV_per_atom": 0, "band_gap_eV": 3.38, "band_gap_with_spin_orbit_eV": 3.37, "magnetic_order": "antiferromagnetic"}, "notes_on_the_results": {"notes": ["The gap with spin–orbit coupling is HSE06's, less the 0.01 eV that the coupling takes from the gap in r²SCAN+U on this structure."]}, "run_times": {"this_property": ["HSE06 single point with band energies (72 atoms, 8 k-points, bands at 2 k-points, spin-polarised): 2.0 min on 32 vCPUs (AMD EPYC)."]}}